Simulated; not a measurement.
{"formula": "YAuZn3", "space_group": "P2_1/m", "property": "plasma frequency and Fermi velocity", "method": {"name": "r²SCAN", "program": "The DFT code and BoltzTraP2 26.3.1", "known_error": "In our tests on 28 metals, its plasma frequencies missed the measured ones by 13% in the median and were mostly too high, most of all in the magnets Fe and FeSn, at 1.7 and 2.6 times the measured."}, "notes": ["BoltzTraP2 interpolated the bands from 846 irreducible k-points. The sums over the Fermi surface are at 300 K, without spin–orbit coupling. The plasma frequency is Drude's, unscreened. All electrons are taken to have one mean free path λ, which isn't calculated. Correlations that make electrons heavier are left out."], "structure": {"cell": {"a": 5.628, "b": 5.309, "c": 5.992, "beta": 91.44}, "sites": [["Y", "2e", 0.1576, 0.25, 0.1635], ["Au", "2e", 0.6493, 0.25, 0.9539], ["Zn", "2e", 0.9431, 0.25, 0.6151], ["Zn", "4f", 0.3436, 0.0044, 0.6607]], "relaxed_in": "r²SCAN", "starting_structure": "a calculated one from the Alexandria database"}, "values": {"plasma_frequency_eV": 4.6, "rms_fermi_velocity_1e5_m_per_s": 6.21, "resistivity_times_mean_free_path_1e-16_ohm_m2": 16.8, "lowest_plasma_frequency_eV": 4.31, "highest_plasma_frequency_eV": 4.99, "resistivity_times_mean_free_path_along_best_axis_1e-16_ohm_m2": 15.3, "resistivity_times_mean_free_path_along_worst_axis_1e-16_ohm_m2": 19.2}, "ground_state": {"method": "r²SCAN", "program": "dft", "energy_above_hull_meV_per_atom": 39, "magnetic_order": "none"}, "notes_on_the_results": {"notes": ["The plasma frequency is 4.99 eV at 8° from [101], 4.49 at 12° from [10−1] and 4.31 along b, with a root mean square of 4.60. On their own k-mesh, these sums have 0.38 states per eV and atom at the Fermi level.", "The resistivity times λ is 15.3 × 10⁻¹⁶ Ω m² at 4° from [101], 16.2 along b and 19.2 at 7° from [10−1], with a harmonic mean of 16.8."]}, "run_times": {"this_property": ["r²SCAN single point with band energies, 5 runs (10 atoms, 250 k-points): from 7 s (bands at 120 k-points) to 18 s (bands at 846 k-points) on 16 vCPUs (AMD EPYC), summing to 65 s.", "BoltzTraP2, band interpolation and Boltzmann transport, 3 runs (10 atoms, 4 bands): from 8 s (120 irreducible k-points) to 10 s (846 irreducible k-points) on 4 vCPUs (Intel Xeon), summing to 27 s.", "Together these used 19 vCPU-minutes."]}}